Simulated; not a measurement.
{"formula": "Ta2AlC", "space_group": "P6_3/mmc", "property": "the optical frequencies, with the atoms that move in each", "method": {"name": "lattice dynamics at Γ, starting from the crystal as relaxed in vdW-DF3-opt2", "program": "VASP 6.6.1", "run_in": "vdW-DF3-opt2", "as_run": ["VASP calculated the vibrations at Γ from displacements in vdW-DF3-opt2, for the relaxed crystal."], "in_general": "The harmonic frequencies at the zone centre of the primitive cell are calculated in the ground state's own method and magnetic order, for a metal or an insulator. They leave out the longitudinal shift, anharmonicity and the rest of the zone, so they can't show that a crystal is stable. Against 15 or more crystals' measurements, r²SCAN's and HSE06's highest frequency was typically 2 or 3% off, more if soft. Our DFT code gives the force constants, or VASP the forces on displaced atoms, from which our own scripts take them. The scripts impose the crystal's symmetry and the acoustic sum rule, and find the modes."}, "notes": ["VASP calculated the vibrations at Γ from displacements in vdW-DF3-opt2, for the relaxed crystal."], "values": {"lowest_optical_vibration_at_Γ_in_cm⁻¹": 64, "highest_vibration_at_Γ_without_the_longitudinal_shift_in_cm⁻¹": 668}, "structure": {"cell": {"a": 3.081, "c": 13.882}, "sites": [["Ta", "4f", "1/3", "2/3", 0.5903], ["Al", "2c", "1/3", "2/3", 0.25], ["C", "2a", 0, 0, 0]], "relaxed_in": "vdW-DF3-opt2", "starting_structure": "a calculated one from the Materials Project"}, "notes_on_the_results": {"notes": ["Optical vibrations at Γ in cm⁻¹, each with the element that has the largest share of its kinetic energy: 64 (×2, 97% Ta), 95 (97% Ta), 116 (×2, 88% Ta), 131 (×2, 100% Ta), 167 (94% Ta), 186 (×2, 93% Al), 186 (×2, 88% Al), 194 (100% Ta), 337 (94% Al), 352 (93% Al), 643 (97% C), 644 (97% C), 668 (×2, 97% C), 668 (×2, 97% C).", "Each element's frequency in cm⁻¹, if one of its atoms moved in every primitive cell, all in step, with the other atoms held, as a root mean square over sites and directions: Ta 143, Al 243 and C 650. That leaves out the forces between an atom and its own copies, the nearest 3.1 Å away, so an atom that moved alone could be far faster. The root mean square of all the frequencies at Γ, with the three acoustic ones as zero, is 361 cm⁻¹."]}, "run_times": {"this_calculation": ["VASP, vdW-DF3-opt2 forces in one displaced cell for Γ phonons, 5 runs (8 atoms, 1,024 k-points): 2.0 to 5.7 min each on 16 vCPUs, summing to 19 min."]}}